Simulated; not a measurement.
{"formula": "C12H10MnN2O6", "space_group": "C2/c", "property": "infrared spectrum", "method": {"name": "r²SCAN+rVV10, from the harmonic vibrations at Γ and the Born charges, with those charges from Berry phases, and with the electronic permittivity in HSE06", "program": "dft", "known_error": "In our tests of r²SCAN on 200 measured infrared and Raman lines of 41 crystals, half of the frequencies were within 1.6% and nine in ten within 7%, soft ones worst, but no intensity was compared with a measurement; none of those tests was on a magnet."}, "notes": ["In our tests HSE06's electronic permittivity was 5% below the measured one in MnO, and 7 to 25% below PBEsol+U's in four oxides.", "By symmetry, the optical modes are 46Ag + 47Bg, seen in Raman spectra alone; and 45Au + 45Bu, seen in infrared spectra alone.", "Only a few kinds of bond are examined in naming a mode's motion, so it may also stretch others.", "The magnetic order has less symmetry than the atoms, and the modes are averaged over its domains, so any splitting that it causes is left out.", "The lines are at their harmonic, transverse frequencies. Stability away from Γ wasn't calculated. Intensities are areas, averaged over directions and for a mole of the formula as it's written. A relative one has the largest as 100, and is null where symmetry forbids the line. Brackets give the direction of the field that is absorbed. Only the main shares of the kinetic energy are given.", "Harmonic stretches of bonds to H lie several per cent above the real ones.", "The remaining notes are on the crystal's structure and ground state.", "Without a U, the gap in r²SCAN+rVV10 of a compound with moments on an open d shell can be several times too narrow.", "r²SCAN+rVV10 can choose the wrong magnetic order, or give one to a crystal that really has none."], "caution": "Some of these results are doubtful; see the notes after them.", "structure": {"cell": {"a": 11.337, "b": 7.966, "c": 12.618, "beta": 98.48}, "sites": [["N", "8f", 0.0718, 0.0755, 0.3421], ["H", "8f", 0.1211, 0.3045, 0.0292], ["H", "8f", 0.1601, 0.2188, 0.4637], ["H", "8f", 0.1933, 0.4396, 0.2033], ["H", "8f", 0.2127, 0.028, 0.0865], ["H", "8f", 0.2553, 0.2737, 0.2619], ["Mn", "4e", 0, 0.2964, 0.25], ["C", "8f", 0.0282, 0.3751, 0.6451], ["C", "8f", 0.0292, 0.0756, 0.8066], ["C", "8f", 0.0406, 0.2146, 0.8757], ["C", "8f", 0.1098, 0.1975, 0.9759], ["C", "8f", 0.1327, 0.0919, 0.4403], ["C", "8f", 0.1585, 0.0433, 0.0088], ["O", "8f", 0.0293, 0.4887, 0.3686], ["O", "8f", 0.1392, 0.3621, 0.6712], ["O", "8f", 0.1843, 0.319, 0.2174]], "relaxed_in": "r²SCAN+rVV10", "starting_structure": "a measured one from the Crystallography Open Database"}, "values": {"infrared_active_lines": 90, "strongest_line_cm-1": 3453, "its_intensity_km_per_mol": 2877, "total_intensity_km_per_mol": 13866, "highest_polar_longitudinal_frequency_cm-1": 3479, "lines": [{"frequency_cm-1": 35, "symmetry": "Ag", "relative_intensity": null, "raman_active": true, "kinetic_energy": "C 42%, O 29%, Mn 17%", "motion": "shifts C₁₂H₆O₄N₂ groups"}, {"frequency_cm-1": 48, "symmetry": "Bg", "relative_intensity": null, "raman_active": true, "kinetic_energy": "O 37%, C 32%, Mn 22%"}, {"frequency_cm-1": 66, "symmetry": "Bg", "relative_intensity": null, "raman_active": true, "kinetic_energy": "C 39%, O 26%, Mn 24%", "motion": "shifts C₁₂H₆O₄N₂ groups"}, {"frequency_cm-1": 68, "symmetry": "Au (∥ b)", "relative_intensity": 0, "raman_active": false, "kinetic_energy": "C 79%", "motion": "turns C₁₂H₆O₄N₂ groups"}, {"frequency_cm-1": 86, "symmetry": "Bu (⊥ b)", "relative_intensity": 0, "raman_active": false, "kinetic_energy": "C 49%, O 29%"}, {"frequency_cm-1": 102, "symmetry": "Bg", "relative_intensity": null, "raman_active": true, "kinetic_energy": "C 37%, O 37%"}, {"frequency_cm-1": 108, "symmetry": "Bu (⊥ b)", "relative_intensity": 0, "raman_active": false, "kinetic_energy": "C 42%, O 32%, Mn 16%"}, {"frequency_cm-1": 120, "symmetry": "Bg", "relative_intensity": null, "raman_active": true, "kinetic_energy": "O 66%"}, {"frequency_cm-1": 128, "symmetry": "Ag", "relative_intensity": null, "raman_active": true, "kinetic_energy": "O 87%", "motion": "shifts H₂O groups"}, {"frequency_cm-1": 130, "symmetry": "Bg", "relative_intensity": null, "raman_active": true, "kinetic_energy": "O 56%, Mn 21%, C 20%"}, {"frequency_cm-1": 130, "symmetry": "Au (∥ b)", "relative_intensity": 0, "raman_active": false, "kinetic_energy": "O 82%"}, {"frequency_cm-1": 133, "symmetry": "Au (∥ b)", "relative_intensity": 0, "raman_active": false, "kinetic_energy": "O 91%", "motion": "bends C₁₂H₆O₄N₂ groups"}, {"frequency_cm-1": 134, "symmetry": "Bu (⊥ b)", "relative_intensity": 0, "raman_active": false, "kinetic_energy": "O 56%, Mn 20%, C 20%"}, {"frequency_cm-1": 136, "symmetry": "Ag", "relative_intensity": null, "raman_active": true, "kinetic_energy": "O 84%", "motion": "bends C₁₂H₆O₄N₂ groups"}, {"frequency_cm-1": 139, "symmetry": "Ag", "relative_intensity": null, "raman_active": true, "kinetic_energy": "C 55%, O 31%", "motion": "turns C₁₂H₆O₄N₂ groups"}, {"frequency_cm-1": 143, "symmetry": "Bu (⊥ b)", "relative_intensity": 0, "raman_active": false, "kinetic_energy": "O 62%, C 24%", "motion": "shifts H₂O groups"}, {"frequency_cm-1": 152, "symmetry": "Bg", "relative_intensity": null, "raman_active": true, "kinetic_energy": "C 46%, O 26%, N 16%", "motion": "turns C₁₂H₆O₄N₂ groups"}, {"frequency_cm-1": 154, "symmetry": "Ag", "relative_intensity": null, "raman_active": true, "kinetic_energy": "O 41%, C 38%", "motion": "bends C₁₂H₆O₄N₂ groups"}, {"frequency_cm-1": 154, "symmetry": "Bu (⊥ b)", "relative_intensity": 0, "raman_active": false, "kinetic_energy": "O 34%, C 33%"}, {"frequency_cm-1": 157, "symmetry": "Au (∥ b)", "relative_intensity": 0, "raman_active": false, "kinetic_energy": "O 66%, C 25%", "motion": "bends C₁₂H₆O₄N₂ groups"}, {"frequency_cm-1": 171, "symmetry": "Bg", "relative_intensity": null, "raman_active": true, "kinetic_energy": "C 69%, O 20%", "motion": "bends C₁₂H₆O₄N₂ groups"}, {"frequency_cm-1": 175, "symmetry": "Bu (⊥ b)", "relative_intensity": 0, "raman_active": false, "kinetic_energy": "O 38%, C 27%, N 18%"}, {"frequency_cm-1": 178, "symmetry": "Au (∥ b)", "relative_intensity": 0, "raman_active": false, "kinetic_energy": "C 47%, N 24%", "motion": "bends C₁₂H₆O₄N₂ groups"}, {"frequency_cm-1": 183, "symmetry": "Bg", "relative_intensity": null, "raman_active": true, "kinetic_energy": "O 41%, C 27%, N 16%"}, {"frequency_cm-1": 187, "symmetry": "Ag", "relative_intensity": null, "raman_active": true, "kinetic_energy": "C 70%", "motion": "bends C₁₂H₆O₄N₂ groups"}, {"frequency_cm-1": 196, "symmetry": "Bu (⊥ b)", "relative_intensity": 2, "raman_active": false, "kinetic_energy": "C 50%, O 27%, Mn 15%", "motion": "bends C₁₂H₆O₄N₂ groups"}, {"frequency_cm-1": 201, "symmetry": "Bg", "relative_intensity": null, "raman_active": true, "kinetic_energy": "C 65%", "motion": "bends C₁₂H₆O₄N₂ groups"}, {"frequency_cm-1": 206, "symmetry": "Ag", "relative_intensity": null, "raman_active": true, "kinetic_energy": "O 49%, Mn 29%"}, {"frequency_cm-1": 210, "symmetry": "Au (∥ b)", "relative_intensity": 0, "raman_active": false, "kinetic_energy": "O 56%, Mn 20%, C 18%", "motion": "bends C₁₂H₆O₄N₂ groups"}, {"frequency_cm-1": 213, "symmetry": "Bu (⊥ b)", "relative_intensity": 2, "raman_active": false, "kinetic_energy": "O 47%, Mn 25%, C 24%", "motion": "bends C₁₂H₆O₄N₂ groups"}, {"frequency_cm-1": 213, "symmetry": "Au (∥ b)", "relative_intensity": 0, "raman_active": false, "kinetic_energy": "O 60%, C 25%", "motion": "bends C₁₂H₆O₄N₂ groups"}, {"frequency_cm-1": 216, "symmetry": "Bg", "relative_intensity": null, "raman_active": true, "kinetic_energy": "O 58%, Mn 20%, C 18%"}, {"frequency_cm-1": 219, "symmetry": "Ag", "relative_intensity": null, "raman_active": true, "kinetic_energy": "O 66%, C 26%", "motion": "bends C₁₂H₆O₄N₂ groups"}, {"frequency_cm-1": 226, "symmetry": "Bu (⊥ b)", "relative_intensity": 1, "raman_active": false, "kinetic_energy": "O 47%, C 25%, Mn 21%", "motion": "bends C₁₂H₆O₄N₂ groups"}, {"frequency_cm-1": 227, "symmetry": "Bg", "relative_intensity": null, "raman_active": true, "kinetic_energy": "O 47%, Mn 31%, C 16%", "motion": "bends C₁₂H₆O₄N₂ groups"}, {"frequency_cm-1": 250, "symmetry": "Ag", "relative_intensity": null, "raman_active": true, "kinetic_energy": "C 33%, Mn 32%, O 23%"}, {"frequency_cm-1": 250, "symmetry": "Au (∥ b)", "relative_intensity": 2, "raman_active": false, "kinetic_energy": "C 32%, Mn 32%, O 24%"}, {"frequency_cm-1": 267, "symmetry": "Bg", "relative_intensity": null, "raman_active": true, "kinetic_energy": "O 73%", "motion": "shifts H₂O groups"}, {"frequency_cm-1": 269, "symmetry": "Bu (⊥ b)", "relative_intensity": 3, "raman_active": false, "kinetic_energy": "O 70%", "motion": "shifts H₂O groups"}, {"frequency_cm-1": 278, "symmetry": "Au (∥ b)", "relative_intensity": 0, "raman_active": false, "kinetic_energy": "O 80%", "motion": "shifts H₂O groups"}, {"frequency_cm-1": 279, "symmetry": "Ag", "relative_intensity": null, "raman_active": true, "kinetic_energy": "O 84%", "motion": "shifts H₂O groups"}, {"frequency_cm-1": 295, "symmetry": "Ag", "relative_intensity": null, "raman_active": true, "kinetic_energy": "O 44%, C 33%", "motion": "bends C₁₂H₆O₄N₂ groups"}, {"frequency_cm-1": 300, "symmetry": "Au (∥ b)", "relative_intensity": 2, "raman_active": false, "kinetic_energy": "O 42%, C 37%", "motion": "bends C₁₂H₆O₄N₂ groups"}, {"frequency_cm-1": 321, "symmetry": "Au (∥ b)", "relative_intensity": 2, "raman_active": false, "kinetic_energy": "O 38%, C 32%", "motion": "bends C₁₂H₆O₄N₂ groups"}, {"frequency_cm-1": 324, "symmetry": "Ag", "relative_intensity": null, "raman_active": true, "kinetic_energy": "C 38%, O 33%", "motion": "bends C₁₂H₆O₄N₂ groups"}, {"frequency_cm-1": 335, "symmetry": "Bu (⊥ b)", "relative_intensity": 1, "raman_active": false, "kinetic_energy": "O 65%, Mn 22%", "motion": "shifts H₂O groups"}, {"frequency_cm-1": 336, "symmetry": "Bg", "relative_intensity": null, "raman_active": true, "kinetic_energy": "O 63%, Mn 21%", "motion": "shifts H₂O groups"}, {"frequency_cm-1": 347, "symmetry": "Au (∥ b)", "relative_intensity": 0, "raman_active": false, "kinetic_energy": "C 58%, O 25%", "motion": "bends C₁₂H₆O₄N₂ groups"}, {"frequency_cm-1": 352, "symmetry": "Ag", "relative_intensity": null, "raman_active": true, "kinetic_energy": "C 53%, O 27%", "motion": "bends C₁₂H₆O₄N₂ groups"}, {"frequency_cm-1": 370, "symmetry": "Bu (⊥ b)", "relative_intensity": 0, "raman_active": false, "kinetic_energy": "O 56%, C 30%", "motion": "bends C₁₂H₆O₄N₂ groups"}, {"frequency_cm-1": 376, "symmetry": "Bg", "relative_intensity": null, "raman_active": true, "kinetic_energy": "O 56%, C 28%", "motion": "bends C₁₂H₆O₄N₂ groups"}, {"frequency_cm-1": 404, "symmetry": "Bu (⊥ b)", "relative_intensity": 2, "raman_active": false, "kinetic_energy": "O 49%, C 37%", "motion": "bends C₁₂H₆O₄N₂ groups"}, {"frequency_cm-1": 406, "symmetry": "Bg", "relative_intensity": null, "raman_active": true, "kinetic_energy": "O 50%, C 36%", "motion": "bends C₁₂H₆O₄N₂ groups"}, {"frequency_cm-1": 415, "symmetry": "Au (∥ b)", "relative_intensity": 0, "raman_active": false, "kinetic_energy": "C 45%, N 23%, O 22%", "motion": "bends C₁₂H₆O₄N₂ groups"}, {"frequency_cm-1": 421, "symmetry": "Ag", "relative_intensity": null, "raman_active": true, "kinetic_energy": "C 48%, O 21%, N 21%", "motion": "bends C₁₂H₆O₄N₂ groups"}, {"frequency_cm-1": 438, "symmetry": "Bg", "relative_intensity": null, "raman_active": true, "kinetic_energy": "C 60%, N 20%, H 16%", "motion": "bends C₁₂H₆O₄N₂ groups"}, {"frequency_cm-1": 438, "symmetry": "Bu (⊥ b)", "relative_intensity": 0, "raman_active": false, "kinetic_energy": "C 60%, N 21%, H 15%", "motion": "bends C₁₂H₆O₄N₂ groups"}, {"frequency_cm-1": 449, "symmetry": "Au (∥ b)", "relative_intensity": 6, "raman_active": false, "kinetic_energy": "O 50%, C 35%", "motion": "bends C₁₂H₆O₄N₂ groups"}, {"frequency_cm-1": 451, "symmetry": "Ag", "relative_intensity": null, "raman_active": true, "kinetic_energy": "O 51%, C 35%", "motion": "bends C₁₂H₆O₄N₂ groups"}, {"frequency_cm-1": 525, "symmetry": "Bu (⊥ b)", "relative_intensity": 1, "raman_active": false, "kinetic_energy": "C 61%, N 21%", "motion": "bends C₁₂H₆O₄N₂ groups"}, {"frequency_cm-1": 536, "symmetry": "Bg", "relative_intensity": null, "raman_active": true, "kinetic_energy": "C 62%, N 21%", "motion": "bends C₁₂H₆O₄N₂ groups"}, {"frequency_cm-1": 570, "symmetry": "Au (∥ b)", "relative_intensity": 0, "raman_active": false, "kinetic_energy": "C 71%, H 19%", "motion": "bends C₁₂H₆O₄N₂ groups"}, {"frequency_cm-1": 571, "symmetry": "Ag", "relative_intensity": null, "raman_active": true, "kinetic_energy": "C 71%, H 18%", "motion": "bends C₁₂H₆O₄N₂ groups"}, {"frequency_cm-1": 605, "symmetry": "Au (∥ b)", "relative_intensity": 0, "raman_active": false, "kinetic_energy": "C 51%, O 19%, N 18%", "motion": "bends C₁₂H₆O₄N₂ groups"}, {"frequency_cm-1": 609, "symmetry": "Ag", "relative_intensity": null, "raman_active": true, "kinetic_energy": "C 52%, N 18%, O 17%", "motion": "bends C₁₂H₆O₄N₂ groups"}, {"frequency_cm-1": 613, "symmetry": "Bu (⊥ b)", "relative_intensity": 2, "raman_active": false, "kinetic_energy": "C 53%, O 24%", "motion": "bends C₁₂H₆O₄N₂ groups"}, {"frequency_cm-1": 613, "symmetry": "Bg", "relative_intensity": null, "raman_active": true, "kinetic_energy": "C 53%, O 24%", "motion": "bends C₁₂H₆O₄N₂ groups"}, {"frequency_cm-1": 645, "symmetry": "Bu (⊥ b)", "relative_intensity": 4, "raman_active": false, "kinetic_energy": "C 53%, N 22%, H 21%", "motion": "bends C₁₂H₆O₄N₂ groups"}, {"frequency_cm-1": 651, "symmetry": "Bg", "relative_intensity": null, "raman_active": true, "kinetic_energy": "C 65%, N 27%", "motion": "bends C₁₂H₆O₄N₂ groups"}, {"frequency_cm-1": 654, "symmetry": "Au (∥ b)", "relative_intensity": 9, "raman_active": false, "kinetic_energy": "H 89%", "motion": "turns H₂O groups"}, {"frequency_cm-1": 655, "symmetry": "Ag", "relative_intensity": null, "raman_active": true, "kinetic_energy": "H 88%", "motion": "turns H₂O groups"}, {"frequency_cm-1": 660, "symmetry": "Bg", "relative_intensity": null, "raman_active": true, "kinetic_energy": "H 61%, C 22%", "motion": "turns H₂O groups"}, {"frequency_cm-1": 665, "symmetry": "Bu (⊥ b)", "relative_intensity": 5, "raman_active": false, "kinetic_energy": "H 48%, C 37%"}, {"frequency_cm-1": 683, "symmetry": "Au (∥ b)", "relative_intensity": 1, "raman_active": false, "kinetic_energy": "C 48%, N 23%, H 19%", "motion": "bends C₁₂H₆O₄N₂ groups"}, {"frequency_cm-1": 685, "symmetry": "Ag", "relative_intensity": null, "raman_active": true, "kinetic_energy": "C 52%, N 27%", "motion": "bends C₁₂H₆O₄N₂ groups"}, {"frequency_cm-1": 688, "symmetry": "Bu (⊥ b)", "relative_intensity": 19, "raman_active": false, "kinetic_energy": "H 80%", "motion": "turns H₂O groups"}, {"frequency_cm-1": 706, "symmetry": "Bg", "relative_intensity": null, "raman_active": true, "kinetic_energy": "H 70%, C 16%", "motion": "turns H₂O groups"}, {"frequency_cm-1": 720, "symmetry": "Ag", "relative_intensity": null, "raman_active": true, "kinetic_energy": "H 83%", "motion": "turns H₂O groups"}, {"frequency_cm-1": 724, "symmetry": "Bu (⊥ b)", "relative_intensity": 3, "raman_active": false, "kinetic_energy": "H 39%, C 39%", "motion": "bends C₁₂H₆O₄N₂ groups"}, {"frequency_cm-1": 728, "symmetry": "Bg", "relative_intensity": null, "raman_active": true, "kinetic_energy": "H 45%, C 39%"}, {"frequency_cm-1": 730, "symmetry": "Au (∥ b)", "relative_intensity": 9, "raman_active": false, "kinetic_energy": "H 78%", "motion": "turns H₂O groups"}, {"frequency_cm-1": 761, "symmetry": "Bg", "relative_intensity": null, "raman_active": true, "kinetic_energy": "C 62%, H 20%", "motion": "bends C₁₂H₆O₄N₂ groups"}, {"frequency_cm-1": 761, "symmetry": "Bu (⊥ b)", "relative_intensity": 0, "raman_active": false, "kinetic_energy": "C 62%, H 21%", "motion": "bends C₁₂H₆O₄N₂ groups"}, {"frequency_cm-1": 765, "symmetry": "Au (∥ b)", "relative_intensity": 0, "raman_active": false, "kinetic_energy": "C 55%, O 23%, H 17%", "motion": "bends C₁₂H₆O₄N₂ groups"}, {"frequency_cm-1": 774, "symmetry": "Ag", "relative_intensity": null, "raman_active": true, "kinetic_energy": "C 55%, H 20%, O 19%", "motion": "bends C₁₂H₆O₄N₂ groups"}, {"frequency_cm-1": 781, "symmetry": "Bu (⊥ b)", "relative_intensity": 5, "raman_active": false, "kinetic_energy": "C 59%, H 33%", "motion": "bends C₁₂H₆O₄N₂ groups"}, {"frequency_cm-1": 787, "symmetry": "Bg", "relative_intensity": null, "raman_active": true, "kinetic_energy": "C 59%, H 33%", "motion": "bends C₁₂H₆O₄N₂ groups"}, {"frequency_cm-1": 792, "symmetry": "Au (∥ b)", "relative_intensity": 3, "raman_active": false, "kinetic_energy": "C 63%, H 23%", "motion": "bends C₁₂H₆O₄N₂ groups"}, {"frequency_cm-1": 798, "symmetry": "Ag", "relative_intensity": null, "raman_active": true, "kinetic_energy": "C 65%, H 19%", "motion": "bends C₁₂H₆O₄N₂ groups"}, {"frequency_cm-1": 822, "symmetry": "Au (∥ b)", "relative_intensity": 2, "raman_active": false, "kinetic_energy": "C 65%, H 28%", "motion": "bends C₁₂H₆O₄N₂ groups"}, {"frequency_cm-1": 824, "symmetry": "Ag", "relative_intensity": null, "raman_active": true, "kinetic_energy": "C 67%, H 25%", "motion": "bends C₁₂H₆O₄N₂ groups"}, {"frequency_cm-1": 834, "symmetry": "Bg", "relative_intensity": null, "raman_active": true, "kinetic_energy": "H 66%, C 18%", "motion": "turns H₂O groups"}, {"frequency_cm-1": 836, "symmetry": "Bu (⊥ b)", "relative_intensity": 5, "raman_active": false, "kinetic_energy": "H 67%, C 18%", "motion": "turns H₂O groups"}, {"frequency_cm-1": 845, "symmetry": "Au (∥ b)", "relative_intensity": 2, "raman_active": false, "kinetic_energy": "H 51%, C 43%", "motion": "bends C₁₂H₆O₄N₂ groups"}, {"frequency_cm-1": 848, "symmetry": "Ag", "relative_intensity": null, "raman_active": true, "kinetic_energy": "H 58%, C 38%", "motion": "bends C₁₂H₆O₄N₂ groups"}, {"frequency_cm-1": 849, "symmetry": "Bu (⊥ b)", "relative_intensity": 1, "raman_active": false, "kinetic_energy": "C 48%, H 44%", "motion": "bends C₁₂H₆O₄N₂ groups"}, {"frequency_cm-1": 851, "symmetry": "Ag", "relative_intensity": null, "raman_active": true, "kinetic_energy": "H 45%, C 41%"}, {"frequency_cm-1": 851, "symmetry": "Bg", "relative_intensity": null, "raman_active": true, "kinetic_energy": "H 50%, C 44%", "motion": "bends C₁₂H₆O₄N₂ groups"}, {"frequency_cm-1": 860, "symmetry": "Au (∥ b)", "relative_intensity": 5, "raman_active": false, "kinetic_energy": "C 46%, H 42%"}, {"frequency_cm-1": 874, "symmetry": "Bu (⊥ b)", "relative_intensity": 0, "raman_active": false, "kinetic_energy": "O 36%, H 34%, C 24%"}, {"frequency_cm-1": 875, "symmetry": "Bg", "relative_intensity": null, "raman_active": true, "kinetic_energy": "O 35%, H 34%, C 23%"}, {"frequency_cm-1": 884, "symmetry": "Au (∥ b)", "relative_intensity": 1, "raman_active": false, "kinetic_energy": "H 38%, O 29%, C 28%"}, {"frequency_cm-1": 888, "symmetry": "Ag", "relative_intensity": null, "raman_active": true, "kinetic_energy": "H 37%, C 31%, O 27%"}, {"frequency_cm-1": 979, "symmetry": "Bu (⊥ b)", "relative_intensity": 0, "raman_active": false, "kinetic_energy": "H 71%, C 28%", "motion": "bends C₁₂H₆O₄N₂ groups"}, {"frequency_cm-1": 980, "symmetry": "Au (∥ b)", "relative_intensity": 0, "raman_active": false, "kinetic_energy": "H 71%, C 29%", "motion": "bends C₁₂H₆O₄N₂ groups"}, {"frequency_cm-1": 988, "symmetry": "Bg", "relative_intensity": null, "raman_active": true, "kinetic_energy": "H 72%, C 28%", "motion": "bends C₁₂H₆O₄N₂ groups"}, {"frequency_cm-1": 988, "symmetry": "Ag", "relative_intensity": null, "raman_active": true, "kinetic_energy": "H 72%, C 28%", "motion": "bends C₁₂H₆O₄N₂ groups"}, {"frequency_cm-1": 1018, "symmetry": "Bg", "relative_intensity": null, "raman_active": true, "kinetic_energy": "H 71%, C 29%", "motion": "bends C₁₂H₆O₄N₂ groups"}, {"frequency_cm-1": 1018, "symmetry": "Ag", "relative_intensity": null, "raman_active": true, "kinetic_energy": "H 72%, C 28%", "motion": "bends C₁₂H₆O₄N₂ groups"}, {"frequency_cm-1": 1023, "symmetry": "Bu (⊥ b)", "relative_intensity": 0, "raman_active": false, "kinetic_energy": "H 71%, C 29%", "motion": "bends C₁₂H₆O₄N₂ groups"}, {"frequency_cm-1": 1023, "symmetry": "Au (∥ b)", "relative_intensity": 0, "raman_active": false, "kinetic_energy": "H 73%, C 27%", "motion": "bends C₁₂H₆O₄N₂ groups"}, {"frequency_cm-1": 1055, "symmetry": "Bu (⊥ b)", "relative_intensity": 0, "raman_active": false, "kinetic_energy": "C 88%"}, {"frequency_cm-1": 1055, "symmetry": "Bg", "relative_intensity": null, "raman_active": true, "kinetic_energy": "C 87%"}, {"frequency_cm-1": 1083, "symmetry": "Ag", "relative_intensity": null, "raman_active": true, "kinetic_energy": "C 50%, H 28%, N 20%"}, {"frequency_cm-1": 1084, "symmetry": "Au (∥ b)", "relative_intensity": 0, "raman_active": false, "kinetic_energy": "C 52%, H 26%, N 20%"}, {"frequency_cm-1": 1105, "symmetry": "Bg", "relative_intensity": null, "raman_active": true, "kinetic_energy": "C 48%, H 23%, N 22%"}, {"frequency_cm-1": 1105, "symmetry": "Bu (⊥ b)", "relative_intensity": 0, "raman_active": false, "kinetic_energy": "C 50%, H 23%, N 21%"}, {"frequency_cm-1": 1110, "symmetry": "Au (∥ b)", "relative_intensity": 2, "raman_active": false, "kinetic_energy": "C 42%, H 41%", "motion": "bends C₁₂H₆O₄N₂ groups"}, {"frequency_cm-1": 1110, "symmetry": "Ag", "relative_intensity": null, "raman_active": true, "kinetic_energy": "C 42%, H 40%"}, {"frequency_cm-1": 1135, "symmetry": "Bu (⊥ b)", "relative_intensity": 1, "raman_active": false, "kinetic_energy": "H 68%, C 27%", "motion": "bends C₁₂H₆O₄N₂ groups"}, {"frequency_cm-1": 1138, "symmetry": "Bg", "relative_intensity": null, "raman_active": true, "kinetic_energy": "H 67%, C 28%", "motion": "bends C₁₂H₆O₄N₂ groups"}, {"frequency_cm-1": 1165, "symmetry": "Au (∥ b)", "relative_intensity": 1, "raman_active": false, "kinetic_energy": "H 51%, C 34%", "motion": "bends C₁₂H₆O₄N₂ groups"}, {"frequency_cm-1": 1165, "symmetry": "Ag", "relative_intensity": null, "raman_active": true, "kinetic_energy": "H 50%, C 36%"}, {"frequency_cm-1": 1169, "symmetry": "Bu (⊥ b)", "relative_intensity": 0, "raman_active": false, "kinetic_energy": "H 43%, C 39%"}, {"frequency_cm-1": 1170, "symmetry": "Bg", "relative_intensity": null, "raman_active": true, "kinetic_energy": "H 42%, C 41%"}, {"frequency_cm-1": 1237, "symmetry": "Au (∥ b)", "relative_intensity": 0, "raman_active": false, "kinetic_energy": "H 51%, C 43%", "motion": "bends C₁₂H₆O₄N₂ groups"}, {"frequency_cm-1": 1239, "symmetry": "Ag", "relative_intensity": null, "raman_active": true, "kinetic_energy": "H 49%, C 46%"}, {"frequency_cm-1": 1273, "symmetry": "Bu (⊥ b)", "relative_intensity": 0, "raman_active": false, "kinetic_energy": "H 53%, C 39%", "motion": "bends C₁₂H₆O₄N₂ groups"}, {"frequency_cm-1": 1275, "symmetry": "Bg", "relative_intensity": null, "raman_active": true, "kinetic_energy": "H 49%, C 42%", "motion": "bends C₁₂H₆O₄N₂ groups"}, {"frequency_cm-1": 1280, "symmetry": "Au (∥ b)", "relative_intensity": 1, "raman_active": false, "kinetic_energy": "C 82%"}, {"frequency_cm-1": 1285, "symmetry": "Ag", "relative_intensity": null, "raman_active": true, "kinetic_energy": "C 81%"}, {"frequency_cm-1": 1320, "symmetry": "Bu (⊥ b)", "relative_intensity": 0, "raman_active": false, "kinetic_energy": "C 75%, N 20%"}, {"frequency_cm-1": 1326, "symmetry": "Bg", "relative_intensity": null, "raman_active": true, "kinetic_energy": "C 73%, N 21%", "motion": "stretches C–N antisymmetrically"}, {"frequency_cm-1": 1347, "symmetry": "Au (∥ b)", "relative_intensity": 2, "raman_active": false, "kinetic_energy": "C 49%, N 34%, H 17%"}, {"frequency_cm-1": 1349, "symmetry": "Ag", "relative_intensity": null, "raman_active": true, "kinetic_energy": "C 50%, N 33%, H 16%"}, {"frequency_cm-1": 1392, "symmetry": "Bu (⊥ b)", "relative_intensity": 10, "raman_active": false, "kinetic_energy": "C 62%, O 31%", "motion": "stretches C–O symmetrically"}, {"frequency_cm-1": 1395, "symmetry": "Bg", "relative_intensity": null, "raman_active": true, "kinetic_energy": "C 63%, O 31%", "motion": "stretches C–O symmetrically"}, {"frequency_cm-1": 1402, "symmetry": "Ag", "relative_intensity": null, "raman_active": true, "kinetic_energy": "C 59%, O 28%", "motion": "stretches C–O symmetrically"}, {"frequency_cm-1": 1402, "symmetry": "Au (∥ b)", "relative_intensity": 33, "raman_active": false, "kinetic_energy": "C 59%, O 29%", "motion": "stretches C–O symmetrically"}, {"frequency_cm-1": 1442, "symmetry": "Bu (⊥ b)", "relative_intensity": 5, "raman_active": false, "kinetic_energy": "C 47%, H 33%, N 19%"}, {"frequency_cm-1": 1448, "symmetry": "Bg", "relative_intensity": null, "raman_active": true, "kinetic_energy": "C 47%, H 35%, N 18%"}, {"frequency_cm-1": 1453, "symmetry": "Au (∥ b)", "relative_intensity": 0, "raman_active": false, "kinetic_energy": "C 74%, H 17%", "motion": "stretches C–C antisymmetrically"}, {"frequency_cm-1": 1454, "symmetry": "Ag", "relative_intensity": null, "raman_active": true, "kinetic_energy": "C 73%, H 17%", "motion": "stretches C–C antisymmetrically"}, {"frequency_cm-1": 1455, "symmetry": "Au (∥ b)", "relative_intensity": 1, "raman_active": false, "kinetic_energy": "C 56%, H 40%"}, {"frequency_cm-1": 1458, "symmetry": "Ag", "relative_intensity": null, "raman_active": true, "kinetic_energy": "C 55%, H 42%"}, {"frequency_cm-1": 1472, "symmetry": "Bu (⊥ b)", "relative_intensity": 0, "raman_active": false, "kinetic_energy": "C 62%, H 34%"}, {"frequency_cm-1": 1473, "symmetry": "Bg", "relative_intensity": null, "raman_active": true, "kinetic_energy": "C 61%, H 35%"}, {"frequency_cm-1": 1544, "symmetry": "Au (∥ b)", "relative_intensity": 25, "raman_active": false, "kinetic_energy": "C 51%, H 28%, O 21%", "motion": "stretches C–O antisymmetrically"}, {"frequency_cm-1": 1546, "symmetry": "Ag", "relative_intensity": null, "raman_active": true, "kinetic_energy": "C 54%, H 24%, O 21%", "motion": "stretches C–O antisymmetrically"}, {"frequency_cm-1": 1561, "symmetry": "Bu (⊥ b)", "relative_intensity": 60, "raman_active": false, "kinetic_energy": "C 59%, O 25%, H 16%", "motion": "stretches C–O antisymmetrically"}, {"frequency_cm-1": 1561, "symmetry": "Bg", "relative_intensity": null, "raman_active": true, "kinetic_energy": "C 62%, O 24%", "motion": "stretches C–O antisymmetrically"}, {"frequency_cm-1": 1580, "symmetry": "Au (∥ b)", "relative_intensity": 5, "raman_active": false, "kinetic_energy": "C 84%", "motion": "stretches C–C antisymmetrically"}, {"frequency_cm-1": 1585, "symmetry": "Ag", "relative_intensity": null, "raman_active": true, "kinetic_energy": "C 82%", "motion": "stretches C–C antisymmetrically"}, {"frequency_cm-1": 1593, "symmetry": "Bu (⊥ b)", "relative_intensity": 0, "raman_active": false, "kinetic_energy": "C 84%", "motion": "stretches C–C antisymmetrically"}, {"frequency_cm-1": 1597, "symmetry": "Au (∥ b)", "relative_intensity": 0, "raman_active": false, "kinetic_energy": "C 74%, H 16%", "motion": "stretches C–C"}, {"frequency_cm-1": 1598, "symmetry": "Ag", "relative_intensity": null, "raman_active": true, "kinetic_energy": "C 68%, H 23%"}, {"frequency_cm-1": 1598, "symmetry": "Bg", "relative_intensity": null, "raman_active": true, "kinetic_energy": "C 76%, H 19%", "motion": "stretches C–C antisymmetrically"}, {"frequency_cm-1": 1601, "symmetry": "Bg", "relative_intensity": null, "raman_active": true, "kinetic_energy": "H 64%, C 27%", "motion": "bends H₂O groups"}, {"frequency_cm-1": 1603, "symmetry": "Bu (⊥ b)", "relative_intensity": 0, "raman_active": false, "kinetic_energy": "H 61%, C 32%", "motion": "bends H₂O groups"}, {"frequency_cm-1": 1605, "symmetry": "Bu (⊥ b)", "relative_intensity": 3, "raman_active": false, "kinetic_energy": "C 63%, H 26%"}, {"frequency_cm-1": 1605, "symmetry": "Ag", "relative_intensity": null, "raman_active": true, "kinetic_energy": "H 55%, C 32%", "motion": "bends H₂O groups"}, {"frequency_cm-1": 1607, "symmetry": "Au (∥ b)", "relative_intensity": 10, "raman_active": false, "kinetic_energy": "H 59%, C 28%", "motion": "bends H₂O groups"}, {"frequency_cm-1": 1608, "symmetry": "Bg", "relative_intensity": null, "raman_active": true, "kinetic_energy": "C 72%, H 18%"}, {"frequency_cm-1": 3160, "symmetry": "Bu (⊥ b)", "relative_intensity": 0, "raman_active": false, "kinetic_energy": "H 92%", "motion": "stretches C–H"}, {"frequency_cm-1": 3160, "symmetry": "Au (∥ b)", "relative_intensity": 0, "raman_active": false, "kinetic_energy": "H 92%", "motion": "stretches C–H"}, {"frequency_cm-1": 3162, "symmetry": "Bg", "relative_intensity": null, "raman_active": true, "kinetic_energy": "H 92%", "motion": "stretches C–H"}, {"frequency_cm-1": 3162, "symmetry": "Ag", "relative_intensity": null, "raman_active": true, "kinetic_energy": "H 92%", "motion": "stretches C–H"}, {"frequency_cm-1": 3178, "symmetry": "Ag", "relative_intensity": null, "raman_active": true, "kinetic_energy": "H 91%", "motion": "stretches C–H"}, {"frequency_cm-1": 3178, "symmetry": "Bg", "relative_intensity": null, "raman_active": true, "kinetic_energy": "H 91%", "motion": "stretches C–H"}, {"frequency_cm-1": 3180, "symmetry": "Bu (⊥ b)", "relative_intensity": 0, "raman_active": false, "kinetic_energy": "H 91%", "motion": "stretches C–H"}, {"frequency_cm-1": 3180, "symmetry": "Au (∥ b)", "relative_intensity": 0, "raman_active": false, "kinetic_energy": "H 91%", "motion": "stretches C–H"}, {"frequency_cm-1": 3200, "symmetry": "Bu (⊥ b)", "relative_intensity": 1, "raman_active": false, "kinetic_energy": "H 92%", "motion": "stretches C–H"}, {"frequency_cm-1": 3201, "symmetry": "Au (∥ b)", "relative_intensity": 0, "raman_active": false, "kinetic_energy": "H 92%", "motion": "stretches C–H"}, {"frequency_cm-1": 3201, "symmetry": "Bg", "relative_intensity": null, "raman_active": true, "kinetic_energy": "H 92%", "motion": "stretches C–H"}, {"frequency_cm-1": 3201, "symmetry": "Ag", "relative_intensity": null, "raman_active": true, "kinetic_energy": "H 92%", "motion": "stretches C–H"}, {"frequency_cm-1": 3322, "symmetry": "Ag", "relative_intensity": null, "raman_active": true, "kinetic_energy": "H 94%", "motion": "stretches O–H"}, {"frequency_cm-1": 3322, "symmetry": "Bu (⊥ b)", "relative_intensity": 0, "raman_active": false, "kinetic_energy": "H 95%", "motion": "stretches O–H"}, {"frequency_cm-1": 3322, "symmetry": "Bg", "relative_intensity": null, "raman_active": true, "kinetic_energy": "H 95%", "motion": "stretches O–H"}, {"frequency_cm-1": 3322, "symmetry": "Au (∥ b)", "relative_intensity": 86, "raman_active": false, "kinetic_energy": "H 94%", "motion": "stretches O–H"}, {"frequency_cm-1": 3427, "symmetry": "Ag", "relative_intensity": null, "raman_active": true, "kinetic_energy": "H 94%", "motion": "stretches O–H"}, {"frequency_cm-1": 3427, "symmetry": "Au (∥ b)", "relative_intensity": 22, "raman_active": false, "kinetic_energy": "H 94%", "motion": "stretches O–H"}, {"frequency_cm-1": 3453, "symmetry": "Bu (⊥ b)", "relative_intensity": 100, "raman_active": false, "kinetic_energy": "H 92%", "motion": "stretches O–H antisymmetrically"}, {"frequency_cm-1": 3459, "symmetry": "Bg", "relative_intensity": null, "raman_active": true, "kinetic_energy": "H 92%", "motion": "stretches O–H antisymmetrically"}]}, "ground_state": {"method": "r²SCAN+rVV10", "program": "dft", "energy_above_hull_meV_per_atom": 186, "magnetic_order": "antiferromagnetic"}, "notes_on_the_results": {"notes": ["The second strongest line, at 3322 cm⁻¹, is 86% as strong as the strongest, so a small error could make them change places.", "The Born charges, as means over directions and each element's atoms, are −0.53 for N, 0.34 for H, 2.29 for Mn, 0.33 for C and −1.44 for O. A line's dipole needn't follow from the mean Born charges, since their principal values run from 0.00 to 1.32 for H, from 1.75 to 2.97 for Mn, from −0.62 to 3.13 for C and from −2.91 to −0.61 for O.", "The lowest vibration at Γ, at 35 cm⁻¹, is too near zero to tell whether the crystal would distort.", "The remaining notes are on the crystal's structure and ground state.", "Its volume ends 5% smaller than in the measured structure from which it began. The calculation leaves out thermal and zero-point expansion."]}, "run_times": {"this_property": ["r²SCAN+rVV10 finite-difference Γ-point phonons with their ground state (124 atoms, 20 k-points, spin-polarised): 3.1 h on 16 vCPUs (AMD EPYC).", "r²SCAN+rVV10 single point with Berry-phase polarisation, 187 runs (124 atoms, 54 k-points, spin-polarised): 68 s to 2.7 min each on 16 vCPUs (AMD EPYC), summing to 6.4 h.", "HSE06 single point (124 atoms, 12 k-points, spin-polarised): 3.4 min on 16 vCPUs (AMD EPYC).", "HSE06 DFPT permittivity and Born charges with their ground state (124 atoms, 12 k-points, further k-points of its own for the field's response, spin-polarised): 45 min on 32 vCPUs (AMD EPYC).", "Together these used 178 vCPU-hours."]}}